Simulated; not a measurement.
{"formula": "Cu5AuAl2", "space_group": "Pbam", "property": "optical response and colour of a metal", "method": {"name": "r²SCAN", "program": "dft", "known_error": "In our tests on 21 metals, its reflectance near 633 nm missed the measured one by 4 percentage points in the median, but by 19 to 28 in copper, TiN and AuAl₂, and in an earlier test by 38 in VN."}, "notes": ["The spectrum is that of independent particles, without local fields or spin–orbit coupling. The free electrons' damping isn't calculated, but taken as 0.1 eV. The transitions between bands are smeared by 0.1 eV, and their lifetimes, which would smooth peaks and dips, are left out.", "A reflectance is a flat surface's at normal incidence, and the colour is that of its mirror reflection in daylight. They and ε are means over polarisations. The film is free-standing and has that mean ε, and the sunlight is AM1.5G. The sphere is far smaller than the wavelength, and a value for a range is a mean over photon energy. The dip is the lowest clear local minimum from 390 to 750 nm, and its place is only rough.", "r²SCAN puts the filled d bands of Cu too high, so any transitions from them begin too low, in a true metal by some tenths of an eV.", "The lowest plasmon is taken as the first energy at which ε₁ rises through zero with an ε₂ under 2, or under 5 if that zero is sharp. The strongest peak of energy loss can lie far higher. Over 8 eV ε₁ often grazes zero, so the plasmon can be many eV wide, and another zero could have counted. Its energy hasn't been tested against measurement."], "values": {"unscreened_plasma_energy_of_free_electrons_eV": 8.11, "least_unscreened_plasma_energy_over_polarisations_eV": 8.03, "polarisation_of_plasmon_and_onset": "none, as they are those of the mean ε", "lowest_plasmon_eV": 16.2, "interband_onset_eV": null, "reflectance_percent": {"450 nm": 51, "550 nm": 48, "633 nm": 71, "650 nm": 77}, "permittivity_at_633_nm": {"ε1": -7.6, "ε2": 4.9}, "dip_in_reflectance": {"wavelength_nm": 560, "reflectance_percent": 47}, "interband_ε2": {"0.5 eV": 50, "0.75 eV": 12, "1 eV": 5.5, "1.25 eV": 3.3, "1.5 eV": 2.4, "2 eV": 4.5, "3 eV": 12, "5 eV": 6.2}, "plasmonic_quality_−ε1/ε2_at_633_nm": 1.5, "colour_CIELAB": {"L*": 77, "a*": 11, "b*": 0, "C*": 11}, "sunlight_absorbed_by_an_opaque_piece_percent": 23, "daylight_through_a_10_nm_film_percent": 42, "width_of_hyperbolic_range_eV": 0.0, "absorption_of_a_small_sphere_in_water_um2_per_um3": {"400 to 700 nm": 24, "700 to 1350 nm": 1.3}, "mean_interband_ε2_from_800_to_2500_nm": 9.9}, "structure": {"cell": {"a": 5.305, "b": 10.6, "c": 3.669}, "sites": [["Cu", "2a", 0, 0, 0], ["Cu", "4g", 0, 0.2464, 0], ["Cu", "4h", 0.2382, 0.869, 0.5], ["Au", "2c", 0, 0.5, 0], ["Al", "4h", 0.2437, 0.1286, 0.5]], "relaxed_in": "r²SCAN", "starting_structure": "a calculated one from the Alexandria database"}, "ground_state": {"method": "r²SCAN", "program": "dft", "energy_above_hull_meV_per_atom": 21, "magnetic_order": "none"}, "notes_on_the_results": {"notes": ["The free electrons' plasma energy is 8.11 eV (8.2 along a, 8.0 along b and 8.1 along c). With the transitions between bands, the lowest plasmon lies at 16.20 eV, where the mean ε₁ rises through zero and ε₂, with the free electrons' part, is 1.2.", "Up to 8 eV, the mean ε₂ of the transitions between bands has a local peak of 12 at 2.6 eV. It is already over 1 at 0.3 eV, the lowest energy that is looked at, so no onset is given. A clear window, in which it stays under 1 just above the plasmon, is looked for only where the plasmon lies under 5 eV.", "At 633 nm, depending on the polarisation, it reflects 68% along a, 73% along b and 73% along c, a contrast of 5 points.", "Between 0.5 and 5 eV, a small sphere of it in water absorbs with its most prominent peak at 2.04 eV, where its cross-section for each volume is 35 μm² per μm³ and ε is −4.0 + 4.9i for the polarisation that absorbs most. By 5 eV that cross-section has risen further, to 77. The sphere's plasmon needs ε₁ near −3.5 and a small ε₂."]}, "run_times": {"this_property": ["r²SCAN single point with independent-particle optics (16 atoms, 288 k-points, 144-point k-mesh for the optics, 190 bands, k·p interpolation between the k-points): 3.5 min on 4 vCPUs (Intel Xeon)."]}}